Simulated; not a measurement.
{"formula": "MgZr4InN2", "space_group": "P-6m2", "property": "plasma frequency and Fermi velocity", "method": {"name": "r²SCAN", "program": "The DFT code and BoltzTraP2 26.3.1", "known_error": "In our tests on 28 metals, its plasma frequencies missed the measured ones by 13% in the median and were mostly too high, most of all in the magnets Fe and FeSn, at 1.7 and 2.6 times the measured."}, "notes": ["BoltzTraP2 interpolated the bands from 1960 irreducible k-points. The sums over the Fermi surface are at 300 K, without spin–orbit coupling. The plasma frequency is Drude's, unscreened. All electrons are taken to have one mean free path λ, which isn't calculated. Correlations that make electrons heavier are left out."], "structure": {"cell": {"a": 3.3, "c": 15.104}, "sites": [["Mg", "1a", 0, 0, 0], ["Zr", "2g", 0, 0, 0.336], ["Zr", "2h", "1/3", "2/3", 0.1733], ["In", "1d", "1/3", "2/3", 0.5], ["N", "2i", "2/3", "1/3", 0.2539]], "relaxed_in": "r²SCAN", "starting_structure": "a calculated one from the Open Quantum Materials Database"}, "values": {"plasma_frequency_eV": 2.82, "rms_fermi_velocity_1e5_m_per_s": 3.2, "resistivity_times_mean_free_path_1e-16_ohm_m2": 21.8, "lowest_plasma_frequency_eV": 2.39, "highest_plasma_frequency_eV": 3.01, "resistivity_times_mean_free_path_along_best_axis_1e-16_ohm_m2": 20.3, "resistivity_times_mean_free_path_along_worst_axis_1e-16_ohm_m2": 25.3}, "ground_state": {"method": "r²SCAN", "program": "dft", "energy_above_hull_meV_per_atom": 49, "magnetic_order": "none"}, "notes_on_the_results": {"notes": ["The plasma frequency is 3.01 eV in the ab plane and 2.39 along c, with a root mean square of 2.82. On their own k-mesh, these sums have 0.53 states per eV and atom at the Fermi level.", "The resistivity times λ is 20.3 × 10⁻¹⁶ Ω m² in the ab plane and 25.3 along c, with a harmonic mean of 21.8."]}, "run_times": {"this_property": ["r²SCAN single point with band energies, 2 runs (8 atoms, 432 k-points): 15 s (bands at 48 k-points) and 26 s (bands at 132 k-points) on 4 vCPUs (AMD EPYC).", "r²SCAN single point with band energies, 7 runs (8 atoms, 432 k-points): from 11 s (bands at 320 k-points) to 38 s (bands at 1,960 k-points) on 16 vCPUs (AMD EPYC), summing to 2.2 min.", "BoltzTraP2, band interpolation and Boltzmann transport, 5 runs (8 atoms, 6 bands): from 4 s (48 irreducible k-points) to 46 s (1,960 irreducible k-points) on 4 vCPUs (AMD EPYC), summing to 71 s.", "Together these used 42 vCPU-minutes."]}}